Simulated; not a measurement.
{"formula": "Zr2RuAg", "space_group": "P4/mmm", "property": "Bader charges", "method": {"name": "r²SCAN, with Bader's analysis of the density", "program": "our DFT code", "known_error": "In our tests on over 100 crystals, our DFT code's and VASP's mean charges of an element differed by 0.01 e in the median, and by about 0.3 e at most, in perchlorates, where our DFT code's match a calculation with all the electrons."}, "notes": ["A Bader charge is not an oxidation state: in a salt it's usually smaller, and in an alloy it also counts how the atoms share the space.", "Our own script averages the atoms' charges, and gives any maximum of the density on a bond between two like atoms of a non-metal or metalloid to those atoms.", "Electrons between the atoms, as in an electride, count as an atom's unless the density has a maximum there."], "structure": {"cell": {"a": 3.226, "c": 7.215}, "sites": [["Zr", "2g", 0, 0, 0.2278], ["Ru", "1c", 0.5, 0.5, 0], ["Ag", "1d", 0.5, 0.5, 0.5]], "relaxed_in": "r²SCAN", "starting_structure": "a calculated one from the Alexandria database"}, "values": {"mean_charges_e": {"Zr": 1.43, "Ru": -1.71, "Ag": -1.14}, "mean_basin_volumes_Å3": {"Zr": 14.7, "Ru": 22.5, "Ag": 23.2}}, "ground_state": {"method": "r²SCAN", "program": "our DFT code", "energy_above_hull_meV_per_atom": 100, "magnetic_order": "none"}, "run_times": {"this_property": ["Our DFT code, r²SCAN single point with Bader charges (4 atoms, 2,700 k-points): 11 s on 4 vCPUs (AMD EPYC)."]}}